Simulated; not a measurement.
{"formula": "Zr6MnCu", "space_group": "I4/mmm", "property": "magnetic ground state among collinear orders", "method": {"name": "r²SCAN", "program": "dft", "known_error": "On metals of V to Ni other than oxides and halides in our tests, it told rightly whether a magnet has a net moment or is an antiferromagnet in 82 of 96, made strong magnets' net moments 14% too large on average, and gave moments to 13 of 22 that have no magnetic order. Its competing phases and elements may have used any of our builds. Put on one zero, their energies agreed within 0.13 meV per atom in nine of ten, but about one magnetic run in fifty ended in another state."}, "notes": ["The moments are spins alone, and a site's is that within a sphere whose radius is about 0.4 of its atom's shortest bond.", "A label such as Zr1 counts that element's sites, in the structure's order.", "Moments that are too large can reverse the polarisation's sign, as they do in iron.", "In our tests r²SCAN made most magnetic metals' net moments too large, a few by over half. A weak moment can be several times too large, and even a large one may not be real."], "caution": "Some of these results are doubtful; see the notes after them.", "values": {"magnetic_order": "ferromagnetic", "kind_of_order_is_decided_in_this_method": true, "net_moment_μB_per_formula_unit": 2.25, "magnetisation_T": 0.16, "site_moments_μB": {"Zr1": 0.05, "Zr2": -0.18, "Mn": 3.34, "Cu": -0.05}, "spin_polarisation_at_fermi_level_percent": -9, "list_of_orders": [{"order": "parallel spins", "energy_meV_per_magnetic_atom": 0}, {"order": "spins opposed in none of the Mn–Mn pairs at 4.69 Å and half at 8.17 Å", "energy_meV_per_magnetic_atom": 10.3}, {"order": "spins opposed in none of the Mn–Mn pairs at 4.69 Å and all at 8.17 Å", "energy_meV_per_magnetic_atom": 22}, {"order": "spins opposed in all of the Mn–Mn pairs at 4.69 Å and half at 8.17 Å", "energy_meV_per_magnetic_atom": 24}]}, "structure": {"cell": {"a": 4.685, "c": 14.938}, "sites": [["Zr", "4e", 0, 0, 0.2474], ["Zr", "8g", 0, 0.5, 0.1089], ["Mn", "2a", 0, 0, 0], ["Cu", "2b", 0, 0, 0.5]], "relaxed_in": "r²SCAN", "starting_structure": "a calculated one from the Alexandria database"}, "ground_state": {"method": "r²SCAN", "program": "dft", "energy_above_hull_meV_per_atom": 89}, "notes_on_the_results": {"notes": ["By their coarse meshes of k-points, the list's energies can be several meV off.", "The polarisation is averaged over about 0.1 eV, and is negative since it favours the minority spin.", "This is the lowest state found from five collinear starts. The list's distances and energies, per Mn, are from rougher runs with fewer k-points, on the structure relaxed from parallel spins. With the two compared states relaxed and with the full k-points, the best other state of short period (spins opposed in all of the pairs at 4.69 Å and half at 8.17 Å) lies 15.2 meV per Mn higher. An order that turns over less often, as with two layers up and two down, or unevenly, as with one spin in four, lies closer to parallel spins, at +8.2 meV per Mn with the full k-points, but isn't counted as the best other state. The list leaves out further states, from +74 up."]}}